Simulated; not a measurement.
{"formula": "ErPtSi", "space_group": "Pnma", "property": "relaxed structure and formation energy", "method": {"name": "r²SCAN", "program": "our DFT code", "known_error": "On compounds of trivalent lanthanides with 4f in the core in our tests, it missed measured volumes by 1.5% and five formation enthalpies by 0.1 eV per atom on average. Its competing phases and elements may have used one too. Put on one zero, their energies agreed within 0.13 meV per atom in nine of ten, but about one magnetic run in fifty ended in another state."}, "notes": ["A learned potential took the relaxation's first steps, and DFT finished it. No distortion of lower symmetry was looked for, except any that an order of spins or orbitals brings, so the crystal may be unstable against one.", "The values with spin–orbit coupling rest on a further run, with no atom moved. All the others leave it out. In our tests on six compounds, our DFT code and VASP differed by 0.01 eV per atom on average in the coupling's effect on the formation energy. The coupling's change in the states at the Fermi level is from a coarse mesh of k-points, which in our tests left it up to 0.06 per eV per atom off.", "The hull is built from a list of measured and predicted phases of these elements, in the same method. Most of those were relaxed by a learned potential and then loosely by DFT, which in a few left the potential's cell as it was.", "The states at the Fermi level are averaged over about 0.1 eV.", "The formation energy is relative to hcp Er (taken without spin, though weak 5d moments would lower it by about 20 meV per atom), fcc Pt and diamond Si.", "A real form can lie above another if it is made at high pressure or temperature. DFT can also misrank two forms, as r²SCAN puts rutile above anatase, and hcp Co above bcc.", "Er is calculated as trivalent, with its 4f electrons held in the core, so their moment and levels are left out. Its PAW file is pslibrary's, regenerated with an added f projector that was set by agreement with VASP.", "Holding 4f in the core leaves false steps in formation energy from one lanthanide to the next. The energy above the hull mostly cancels these steps. A frozen 4f shell overstates the lanthanides' contraction. In our r²SCAN tests against measured cells, insulators' volumes were typically 2% too large with Pr or Nd and 1 to 2% too small with Dy to Tm, against 0.5% too large with Y, La or Lu.", "Its values with spin–orbit coupling are our DFT code's without it, plus the changes that VASP finds in r²SCAN, since our DFT code can't add it with our PAW files that hold 4f electrons in the core."], "values": {"formation_energy_eV_per_atom": -1.313, "energy_above_hull_meV_per_atom": 8, "band_gap_eV": 0.0, "states_at_fermi_level_per_eV_per_atom": 0.39, "unenhanced_sommerfeld_coefficient_mJ_per_K2_per_mol_of_atoms": 0.92, "density_g_per_cm3": 11.92, "volume_Å3_per_atom": 18.13, "magnetic_order_without_4f_moments": "none", "formation_energy_with_spin_orbit_eV_per_atom": -1.293, "band_gap_with_spin_orbit_eV": 0.0, "states_at_fermi_level_with_spin_orbit_per_eV_per_atom": 0.4, "dimensions_of_bonding": 3, "is_polar": false, "nearest_neighbours_Å": {"Pt–Si": 2.48, "Er–Si": 2.94}, "neighbours": {"Er": "6 Si (2 at 2.94, 1 at 3.07 and 3 at 3.13 Å), 6 Pt at 2.95 to 3.17 Å and 4 Er (2 at 3.54 and 2 at 3.66 Å)", "Pt": "4 Si (2 at 2.48, 1 at 2.54 and 1 at 2.68 Å) and 6 Er at 2.95 to 3.17 Å", "Si": "4 Pt (2 at 2.48, 1 at 2.54 and 1 at 2.68 Å) and 6 Er (2 at 2.94, 1 at 3.07 and 3 at 3.13 Å)"}, "shortest_distances_of_other_pairs_Å": {"Si–Si": 3.6, "Pt–Pt": 3.71}, "lowest_mixture_of_other_formulas": [{"formula": "Er3Pt2Si3", "space_group": "Cmcm", "share_of_atoms": 0.444, "formation_energy_eV_per_atom": -1.216, "structure_is_from": "Alexandria"}, {"formula": "Er3Pt4Si4", "space_group": "Immm", "share_of_atoms": 0.306, "formation_energy_eV_per_atom": -1.215, "structure_is_from": "Alexandria"}, {"formula": "Er3Pt4Si2", "space_group": "C2/m", "share_of_atoms": 0.25, "formation_energy_eV_per_atom": -1.312, "structure_is_from": "Alexandria"}], "energy_above_that_mixture_meV_per_atom": -74}, "structure": {"cell": {"a": 6.924, "b": 4.247, "c": 7.399}, "sites": [["Er", "4c", 0.0037, 0.25, 0.2014], ["Pt", "4c", 0.2995, 0.25, 0.9151], ["Si", "4c", 0.1871, 0.25, 0.5885]], "relaxed_in": "r²SCAN", "before_relaxation": {"source": "a calculated one from the Materials Project", "space_group": "Pnma", "cell": {"a": 6.917, "b": 4.253, "c": 7.394}, "sites": [["Er", "4c", 0.0031, 0.25, 0.2012], ["Pt", "4c", 0.2999, 0.25, 0.9153], ["Si", "4c", 0.1875, 0.25, 0.5878]]}}, "measured": ["The measured magnetic order is antiferromagnetic, in a collinear pattern that doubles one cell axis, by neutron diffraction, at low temperature (Penc et al., Journal of Physics: Condensed Matter, 1999). The calculation holds the 4f electrons of Er in the core, and so leaves out their moments.", "The measured Néel temperature is 4 K, by neutron diffraction or magnetometry (Penc et al., Journal of Physics: Condensed Matter, 1999). The calculation holds the 4f electrons of Er in the core, and so leaves out their moments.", "A real order can be non-collinear, or repeat over a longer distance than any of the few arrangements that are calculated."], "notes_on_the_results": {"notes": ["The crystal lies 8 meV per atom above another structure of this formula, one built by analogy with a form of ErPdSi, in space group Pmmn. That structure has a formation energy of −1.321 eV per atom and 18.1 Å³ per atom, and is listed with 24 atoms in its primitive cell. On its own mesh of k-points, that structure's gap is zero in r²SCAN.", "The relaxed crystal is itself among the listed phases, one from the Materials Project, and the Materials Project or the COD lists a sample in its space group.", "No lower state came from starting with parallel spins."]}, "run_times": {"relaxation_and_ground_state": ["The learned potential PET-OMat, first guess at the structure, which DFT may not use (12 atoms): 8 s on 4 vCPUs (Intel Xeon).", "Our DFT code, r²SCAN single point, 5 runs (12 atoms): from 12 s (160 k-points, light settings) to 26 s (400 k-points) on 4 vCPUs (AMD EPYC), summing to 95 s.", "Our DFT code, r²SCAN relaxation, 2 runs (12 atoms): 14 s (168 k-points, 5 steps) and 15 s (400 k-points, 4 steps) on 16 vCPUs (AMD EPYC).", "Our DFT code, r²SCAN single point with band energies (12 atoms, 224 k-points, bands at 198 k-points): 15 s on 16 vCPUs (AMD EPYC)."]}}